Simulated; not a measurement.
{"subject": "A step of wet etching: the Ga–O bond of GaCl₂(H₂O)–OGa(OH)₂(H₂O), attacked in water by H₃PO₄, with 3 further water molecules", "context": "The cluster is a free molecule that stands for one site of Ga₂O₃, with no lattice to hold it. A metal starts with at most four neighbours here, fewer than it has in many solids, and so may react far more easily than its film. Its levels include its uptake of water, which is taken to be fast, so they aren't like for like with a nonmetal's. It can take up only the case's own few waters, which it shares with any second metal, so it may still have too few. The etchant is met in hot phosphoric acid. Clusters and etchants are crossed systematically, so this needn't be a workable etch, and one step's rate isn't a film's etch rate.", "cluster_smiles": "[OH][Ga]([OH])(<-[OH2])[O:2][Ga:1](<-[OH2])([Cl])[Cl]", "etchant_smiles": "[OH:3]P(O)(O)=O", "numbered_atoms": "1 is the centre, 2 leaves it, and 3 or an atom like it attacks. Protons on N, O, S and halogens are free to move, so the names are of the starting forms.", "total_charge": 0, "method": {"search": "A learned potential (OrbMol-v2), with a correction for the solvent that we fitted to DFT, searched at random for the complexes, intermediates and saddles, with protons passing directly or by way of the other molecules. It kept only paths on which the named etchant breaks the named bond, though a water may bind the centre too, and which leave the cluster's other bonds whole. So an attack by another of the molecules, on another bond or on a capping group may be faster. It also left out structures with a further bridge to a metal, which can be much lower. Most of that search ran on a quicker network that we taught to copy the potential, which then refined the lowest. A second search tried more of the waters on each metal, and other ways of sharing them and their protons, at the minima and saddles of the likelier paths, and a third did so again at those that then seemed to decide the barrier. DFT converged those that seemed clearly lower, and ωB97M-V chose among them. B3LYP-D4 binds each of a metal's ligands about 10 kJ/mol more weakly than ωB97M-V. That, and its liking for H₃O⁺, were then allowed for in choosing those forms, the paths and the side wells. All structures are closed shells, so no path by way of radicals, or of the solid's own electrons and holes, was searched.", "structures_and_vibrations": "B3LYP-D4 in PySCF, in a C-PCM continuum of water with SMD's radii (but at least 2 Å for metals), then converged the lowest candidates, followed each saddle downhill to both its ends by relaxations in short steps, and gave the vibrations, by differences of its forces. Its basis is def2-SVP on H to F, and def2-TZVP on heavier atoms without the main groups' f functions, with diffuse functions on N, chalcogens and halogens. Every structure, vibration and energy here is from DFT or beyond. ", "energies": "Final energies are single points by PySCF, in the def2-TZVPD basis with density fitting, in SMD's continuum of water at 25 °C, with SMD18's radii for Br and I and at least 2 Å for each metal. Elements past Kr have def2's scalar-relativistic core potentials, and there is no other relativity, no spin–orbit coupling and no counterpoise correction. The second continuum is C-PCM, with 1.2 times the van der Waals radii (1.32 Å for H, and at least 2.4 Å for metals) and no surface tensions. The values in a vacuum are on the same structures. There most ions with two or more negative charges don't bind their last electrons, which only the basis holds in. CCSD(T) is a composite estimate of its basis limit in a vacuum, with ωB97M-V's solvation energy added: Hartree–Fock in quadruple zeta, MP2's correlation extrapolated from triple and quadruple zeta (both by PySCF), and Psi4's DLPNO-CCSD(T) less its local MP2 in triple zeta, with its normal cut-offs, but for a tight one on pairs and looser ones on triples. The bases are jun-cc-pV(n+d)Z for H, B to F and Al to Cl, cc-pwCVnZ for the d block, and aug-cc-pwCVnZ less its highest diffuse shell for the heavier p block, with core potentials from Cu on. The d block's outer cores and the heavier p block's d shells are correlated, and other cores are frozen. On 14 small reactions of ours, the local approximation was 0.014 eV (0.6% of their mean size) from canonical CCSD(T) on average, and at most 0.04 eV (3%), and bound every complex a little too weakly.", "charges_and_bond_orders": "Charges, Wiberg's bond orders (both in intrinsic atomic orbitals) and frontier levels are ωB97M-V's in SMD. Atoms are numbered by their lines in that point's own structure, and angles are in degrees.", "free_energies": "A free energy adds to each method's energy the zero-point and thermal terms of a rigid rotor and harmonic oscillator, with Grimme's free-rotor entropy for soft modes, at 1 mol/L. Each state is the lowest arrangement that was found for it, with no symmetry number or entropy of conformers, so values are for one bond. Changes of conformer and of hydrogen bonds, the moves of protons away from an intermediate's centre or within the reactants' and products' complexes, and a metal's uptake of water are all taken to be fast.", "barriers_and_rates": "The barrier is the largest rise in free energy along the path, from the separate reactants, their complex, or any intermediate that is reached before that rise's top. B3LYP-D4, with estimated thermal terms, judges which minima off the path are so reached. But where such a minimum seemed deep enough to raise the barrier, and its way in lay within about 30 kJ/mol of that top, ωB97M-V at 25 °C settles it for all methods. Every method's barrier is along the path that is lowest by ωB97M-V, which needn't be its own lowest. Rates are Eyring's, with no tunnelling or recrossing. The continuum is that of pure water at 25 °C at every temperature, which is a rough stand-in for a hot or concentrated bath, and its own entropy is counted in the energy. Bringing molecules together costs a gas's entropy here, so a barrier from the separate reactants probably grows too fast with temperature, by roughly 15 kJ/mol in 100 K, and these rates give no reliable activation energy."}, "known_errors": "These calculations missed their check against measurements, in every method. On 31 measured rates of molecules in water, ωB97M-V's barriers are 13 kJ/mol (17%) off on average, which is over a hundredfold in rate. It orders 49 of 53 clearly different pairs of molecules' rates rightly, but its differences are about as far off as the measured ones are large. Against 19 etch rates of Si, Ge and their compounds, each taken as one site's barrier, it's 27 kJ/mol (30%) off, and orders only 16 of 21 clear pairs rightly, so it doesn't predict selectivities. Its 22 activation energies are 30 kJ/mol (51%) too low on average. No molecule tested an oxidation, fluoride's attack on Si, or any bond of Si or Ge but Si–O, and nothing tested HfO₂, ZrO₂, a low-k film or any III–V compound but AlN. For metals, ωB97M-V's barriers are 15 kJ/mol (29%) too low on average for eight exchanges on dissolved Al and Ga. Against nine etch rates of metals' oxides they are 44 (54%) too low, and order only 8 of 14 clear pairs rightly. In our own tests, three new searches in place of the one, with an earlier and less thorough way of following them up, moved 102 barriers by 4 kJ/mol (6%) on average, 13 of them by over 10, and by at most 26. Converging and vibrating the structures again in a triple-zeta basis on every atom moved 21 smaller cases' barriers by 1.2 kJ/mol (1.4%) on average, and by at most 4. The forces leave out the grid's response. Adding it, on a finer grid, moved 34 structures' free energies by 0.3 kJ/mol on average (0.4% of a typical barrier), and by at most 3.", "separate_reactants": {"about": "The zero of every level is the cluster alone at 1 mol/L, and the etchant together with its waters at 1 mol/L, each in the continuum. The cluster's form has OH(Ga) and OH(Ga)(Ga) in place of the named form's O(Ga)(Ga) and OH₂(Ga), since none was found that is clearly lower by ωB97M-V. Its metal has taken up no more water there, so the other levels include any that it then binds.", "cluster": {"centre": "Ga6", "centre's_charge": 1.1, "centre's_neighbours": [{"atoms": "Ga6–O5", "group": "OH(Ga), which leaves", "length_ang": 1.914, "bond_order": 0.47, "charge": -0.81, "hydrogen_bonds_accepted": 0}, {"atoms": "Ga6–O7", "group": "OH", "length_ang": 1.854, "bond_order": 0.61, "charge": -0.85, "hydrogen_bonds_accepted": 1, "angle_from_the_leaving_atom": 99}, {"atoms": "Ga6–Cl8", "group": "Cl", "length_ang": 2.198, "bond_order": 0.85, "charge": -0.41, "hydrogen_bonds_accepted": 0, "angle_from_the_leaving_atom": 108}, {"atoms": "Ga6–Cl9", "group": "Cl", "length_ang": 2.2, "bond_order": 0.84, "charge": -0.41, "hydrogen_bonds_accepted": 0, "angle_from_the_leaving_atom": 109}], "highest_filled_eV": -10.901, "lowest_empty_eV": 0.189}, "etchant_with_its_waters": {"molecules": "H₃PO₄ + 3 H₂O", "highest_filled_eV": -11.023, "imaginary_modes_counted_as_real_per_cm": ["14i"]}}, "mechanism": "binding first: the metal takes a new group, beside its waters or in place of one, and the bond breaks afterwards", "lowest_path_found": [{"point": "the reactants' complex", "molecules": "Ga₂H₁₁O₇Cl₂⁺ + H₂PO₄⁻ + H₂O", "free_energy_at_25_C_kJ_per_mol": {"ωB97M-V": -17.6, "PBE0-D3(BJ)": -8.7, "r²SCAN-D4": -25.1, "LC-ωPBE-D3(BJ)": -9.8, "ωB97M-V in C-PCM": -24.0}, "energy_without_thermal_terms_by_ωB97M-V_kJ_per_mol": -107.8, "centre": "Ga6", "centre's_charge": 1.06, "centre's_neighbours": [{"atoms": "Ga6–O5", "group": "OH(Ga), which leaves", "length_ang": 1.876, "bond_order": 0.53, "charge": -0.82, "hydrogen_bonds_accepted": 0}, {"atoms": "Ga6–O7", "group": "OH", "length_ang": 1.861, "bond_order": 0.59, "charge": -0.84, "hydrogen_bonds_accepted": 2, "angle_from_the_leaving_atom": 99}, {"atoms": "Ga6–Cl8", "group": "Cl", "length_ang": 2.206, "bond_order": 0.84, "charge": -0.42, "hydrogen_bonds_accepted": 0, "angle_from_the_leaving_atom": 108}, {"atoms": "Ga6–Cl9", "group": "Cl", "length_ang": 2.207, "bond_order": 0.83, "charge": -0.42, "hydrogen_bonds_accepted": 0, "angle_from_the_leaving_atom": 113}]}, {"point": "saddle 1", "what": "Between the two ends of its descents, Ga6–O14 forms.", "unstable_mode_per_cm": "94i", "that_mode_mostly_changes": ["Ga6–O14"], "free_energy_at_25_C_kJ_per_mol": {"ωB97M-V": -3.2, "PBE0-D3(BJ)": 9.3, "r²SCAN-D4": -9.8, "LC-ωPBE-D3(BJ)": 9.5, "ωB97M-V in C-PCM": -13.3}, "energy_without_thermal_terms_by_ωB97M-V_kJ_per_mol": -92.9, "centre": "Ga6", "centre's_charge": 1.05, "centre's_neighbours": [{"atoms": "Ga6–O5", "group": "OH(Ga), which leaves", "length_ang": 1.904, "bond_order": 0.51, "charge": -0.81, "hydrogen_bonds_accepted": 0}, {"atoms": "Ga6–O7", "group": "OH", "length_ang": 1.867, "bond_order": 0.58, "charge": -0.83, "hydrogen_bonds_accepted": 2, "angle_from_the_leaving_atom": 107}, {"atoms": "Ga6–Cl8", "group": "Cl", "length_ang": 2.201, "bond_order": 0.86, "charge": -0.4, "hydrogen_bonds_accepted": 0, "angle_from_the_leaving_atom": 121}, {"atoms": "Ga6–Cl9", "group": "Cl", "length_ang": 2.296, "bond_order": 0.69, "charge": -0.45, "hydrogen_bonds_accepted": 1, "angle_from_the_leaving_atom": 100}, {"atoms": "Ga6–O14", "group": "O(P)", "length_ang": 2.546, "bond_order": 0.17, "charge": -1.03, "hydrogen_bonds_accepted": 0, "angle_from_the_leaving_atom": 71}]}, {"point": "intermediate 1", "what": "an intermediate with the bond whole, and a new group other than water on the metal", "molecules": "Ga₂H₇PO₈Cl₂ + 4 H₂O", "free_energy_at_25_C_kJ_per_mol": {"ωB97M-V": -30.0, "PBE0-D3(BJ)": -39.5, "r²SCAN-D4": -39.4, "LC-ωPBE-D3(BJ)": -32.8, "ωB97M-V in C-PCM": -36.8}, "energy_without_thermal_terms_by_ωB97M-V_kJ_per_mol": -107.5, "centre": "Ga6", "centre's_charge": 1.08, "centre's_neighbours": [{"atoms": "Ga6–O5", "group": "OH(Ga), which leaves", "length_ang": 1.885, "bond_order": 0.52, "charge": -0.83, "hydrogen_bonds_accepted": 0}, {"atoms": "Ga6–Cl8", "group": "Cl", "length_ang": 2.209, "bond_order": 0.81, "charge": -0.41, "hydrogen_bonds_accepted": 1, "angle_from_the_leaving_atom": 109}, {"atoms": "Ga6–Cl9", "group": "Cl", "length_ang": 2.194, "bond_order": 0.86, "charge": -0.41, "hydrogen_bonds_accepted": 0, "angle_from_the_leaving_atom": 109}, {"atoms": "Ga6–O14", "group": "O(P)", "length_ang": 1.853, "bond_order": 0.57, "charge": -0.96, "hydrogen_bonds_accepted": 0, "angle_from_the_leaving_atom": 109}], "imaginary_modes_counted_as_real_per_cm": ["126i"]}, {"point": "saddle 2", "what": "Between the two ends of its descents, Ga6–O5 breaks.", "unstable_mode_per_cm": "102i", "that_mode_mostly_changes": ["O5–Ga6"], "free_energy_at_25_C_kJ_per_mol": {"ωB97M-V": 4.8, "PBE0-D3(BJ)": -1.4, "r²SCAN-D4": -5.2, "LC-ωPBE-D3(BJ)": 5.1, "ωB97M-V in C-PCM": -6.0}, "energy_without_thermal_terms_by_ωB97M-V_kJ_per_mol": -74.0, "centre": "Ga6", "centre's_charge": 1.06, "centre's_neighbours": [{"atoms": "Ga6–O5", "group": "OH(Ga), which leaves", "length_ang": 2.543, "bond_order": 0.16, "charge": -0.85, "hydrogen_bonds_accepted": 0}, {"atoms": "Ga6–O7", "group": "OH₂", "length_ang": 1.932, "bond_order": 0.46, "charge": -0.7, "hydrogen_bonds_accepted": 0, "angle_from_the_leaving_atom": 68}, {"atoms": "Ga6–Cl8", "group": "Cl", "length_ang": 2.193, "bond_order": 0.87, "charge": -0.4, "hydrogen_bonds_accepted": 0, "angle_from_the_leaving_atom": 83}, {"atoms": "Ga6–Cl9", "group": "Cl", "length_ang": 2.262, "bond_order": 0.74, "charge": -0.44, "hydrogen_bonds_accepted": 1, "angle_from_the_leaving_atom": 165}, {"atoms": "Ga6–O14", "group": "O(P)", "length_ang": 1.85, "bond_order": 0.57, "charge": -0.96, "hydrogen_bonds_accepted": 0, "angle_from_the_leaving_atom": 85}]}, {"point": "the products' complex", "molecules": "GaH₂PO₅Cl₂²⁻ + GaH₉O₅²⁺ + 2 H₂O", "free_energy_at_25_C_kJ_per_mol": {"ωB97M-V": -25.8, "PBE0-D3(BJ)": -29.3, "r²SCAN-D4": -39.2, "LC-ωPBE-D3(BJ)": -24.3, "ωB97M-V in C-PCM": -26.2}, "energy_without_thermal_terms_by_ωB97M-V_kJ_per_mol": -114.4, "centre": "Ga6", "centre's_charge": 1.06, "centre's_neighbours": [{"atoms": "Ga6–O5", "group": "OH₂(Ga), which leaves", "length_ang": 3.823, "bond_order": 0, "charge": -0.72, "hydrogen_bonds_accepted": 0}, {"atoms": "Ga6–O7", "group": "OH", "length_ang": 1.865, "bond_order": 0.58, "charge": -0.83, "hydrogen_bonds_accepted": 2}, {"atoms": "Ga6–Cl8", "group": "Cl", "length_ang": 2.211, "bond_order": 0.82, "charge": -0.43, "hydrogen_bonds_accepted": 0}, {"atoms": "Ga6–Cl9", "group": "Cl", "length_ang": 2.212, "bond_order": 0.83, "charge": -0.43, "hydrogen_bonds_accepted": 0}, {"atoms": "Ga6–O14", "group": "O(P)", "length_ang": 1.854, "bond_order": 0.57, "charge": -0.98, "hydrogen_bonds_accepted": 0}]}], "barrier": {"at_25_C_kJ_per_mol": {"ωB97M-V": 34.8, "PBE0-D3(BJ)": 38.2, "r²SCAN-D4": 34.2, "LC-ωPBE-D3(BJ)": 37.9, "ωB97M-V in C-PCM": 30.8}, "range_over_the_methods_kJ_per_mol": 7.4, "that_range_as_percent_of_ωB97M-V's_barrier": 21, "by_ωB97M-V_it_runs": "from intermediate 1 to saddle 2", "its_parts_by_ωB97M-V_kJ_per_mol": {"energy_in_a_vacuum": 47.1, "the_continuum": -13.5, "zero_point_energy": -1.8, "thermal_enthalpy": -2.3, "minus_T_times_entropy": 5.3}, "the_same_rise_by_the_structures'_B3LYP-D4_kJ_per_mol": 43.2}, "rates": [{"celsius": 25, "barrier_by_ωB97M-V_kJ_per_mol": 34.8, "log10_of_the_rate_per_second_with_1_mol_per_L_of_etchant": {"ωB97M-V": 6.7, "PBE0-D3(BJ)": 6.1, "r²SCAN-D4": 6.8, "LC-ωPBE-D3(BJ)": 6.2, "ωB97M-V in C-PCM": 7.4}}, {"celsius": 80, "barrier_by_ωB97M-V_kJ_per_mol": 35.5, "log10_of_the_rate_per_second_with_1_mol_per_L_of_etchant": {"ωB97M-V": 7.6, "PBE0-D3(BJ)": 7.1, "r²SCAN-D4": 7.7, "LC-ωPBE-D3(BJ)": 7.2, "ωB97M-V in C-PCM": 8.2}}, {"celsius": 160, "barrier_by_ωB97M-V_kJ_per_mol": 37.3, "log10_of_the_rate_per_second_with_1_mol_per_L_of_etchant": {"ωB97M-V": 8.5, "PBE0-D3(BJ)": 7.9, "r²SCAN-D4": 8.6, "LC-ωPBE-D3(BJ)": 7.8, "ωB97M-V in C-PCM": 9.0}}], "net_reaction": {"about": "That bond's reaction with the neutral reagent, between separate molecules in the continuum with no explicit water, each at 1 mol/L but for water, which is pure. The form of [OH][Ga]([OH])(<-[OH2])[O][Ga](<-[OH2])([Cl])[Cl] that is used has OH(Ga) and OH(Ga)(Ga) in place of the named form's O(Ga)(Ga) and OH₂(Ga), since none was found that is clearly lower by ωB97M-V. Against eight measured equilibria, ωB97M-V's net reactions are 28 kJ/mol (109%) too favourable for the four in which HF replaces a borate's OH, and 6 (47%) off on average for the rest.", "smiles": "O=P(O)(O)O + [OH][Ga]([OH])(<-[OH2])[O][Ga](<-[OH2])([Cl])[Cl] >> O=P(O)(O)[O][Ga](<-[OH2])([Cl])[Cl] + [OH][Ga]([OH])([OH])<-[OH2]", "free_energy_at_25_C_kJ_per_mol": {"ωB97M-V": 9.3, "PBE0-D3(BJ)": 11.9, "r²SCAN-D4": 13.2, "LC-ωPBE-D3(BJ)": 10.3, "CCSD(T)": 7.8, "ωB97M-V in C-PCM": 13.0}, "energy_without_thermal_terms_by_ωB97M-V_kJ_per_mol": 10.9}, "other_saddles_or_held_points": {"about": "These are the structures' own B3LYP-D4 energies, with no thermal terms, above the reactants' complex. None is on the paths above.", "list": [{"between": ["the reactants' complex", "an intermediate with the bond whole, and a new group other than water on the metal"], "is_a_saddle": true, "energy_kJ_per_mol": 31.2, "changing_bonds_ang": ["Ga–O 3.25"]}, {"between": ["intermediate 1", "an intermediate with the bond whole, and a new group other than water on the metal"], "is_a_saddle": true, "energy_kJ_per_mol": 47.4, "changing_bonds_ang": ["O–H 1.15", "O–H 1.27"]}]}, "starts_in_the_search": 11027, "doubts": ["Some of these results are doubtful; see the notes after them."], "series": ["MCl₂(H₂O)–OM(OH)₂(H₂O), in which what changes is the element M", "GaCl₂(H₂O)–OGa(OH)₂(H₂O) with each etchant"], "structures_ang": {"the separate cluster": ["O 1.676 0.951 2.424", "Ga 1.214 0.053 0.914", "O 1.095 1.254 -0.623", "O 2.348 -1.328 0.574", "O -0.640 -0.435 0.905", "Ga -1.889 -0.538 -0.542", "O -1.164 0.769 -1.640", "Cl -3.871 -0.011 0.248", "Cl -1.831 -2.561 -1.403", "H 1.085 1.699 2.597", "H 0.214 1.114 -1.157", "H -0.931 -0.863 1.729", "H 2.061 -1.847 -0.192", "H 1.839 1.193 -1.247", "H -1.203 0.550 -2.585"], "the reactants' complex": ["O -1.764 0.810 2.696", "Ga -0.777 0.150 1.248", "O 0.798 -0.191 2.523", "O -2.342 0.379 -0.099", "O 0.267 -0.553 -0.275", "Ga 2.086 -0.954 -0.498", "O 2.426 -1.722 1.162", "Cl 2.287 -2.360 -2.187", "Cl 3.326 0.845 -0.807", "O -1.055 0.405 -2.399", "P -0.442 1.715 -2.826", "O -1.534 2.391 -3.785", "O 0.840 1.456 -3.753", "O 0.008 2.659 -1.755", "O 0.507 -3.580 1.547", "O -1.394 -1.774 1.554", "O -0.014 1.997 0.769", "H -2.547 1.301 2.412", "H 1.228 0.629 2.814", "H -2.871 1.178 0.060", "H -2.010 0.445 -1.041", "H 1.523 -0.774 2.143", "H 3.365 -1.841 1.373", "H -0.159 -0.293 -1.133", "H -1.293 3.278 -4.105", "H 0.692 0.825 -4.479", "H 1.310 -3.004 1.462", "H 0.594 -4.024 2.404", "H -0.677 -2.486 1.571", "H -1.888 -1.859 2.386", "H -0.480 2.711 1.232", "H -0.009 2.243 -0.212"], "saddle 1": ["O -0.481 1.544 -0.087", "Ga -1.728 -0.039 -0.172", "O -2.976 -1.707 -0.383", "O -1.114 -0.855 1.593", "O -0.367 -1.203 -1.045", "Ga 1.134 -0.725 -2.114", "O 1.745 0.920 -1.477", "Cl 2.499 -2.270 -2.885", "Cl 0.049 -0.102 -4.040", "O 1.328 -0.398 2.353", "P 2.381 -0.699 1.311", "O 3.025 0.645 0.758", "O 3.581 -1.376 2.129", "O 1.948 -1.554 0.152", "O -3.191 0.831 0.596", "O -2.295 0.530 -2.086", "O 0.369 2.140 2.344", "H -0.211 1.811 0.844", "H -3.891 -1.484 -0.626", "H 2.044 1.523 -2.174", "H -0.163 -0.684 1.898", "H 0.773 1.249 2.492", "H 2.625 0.870 -0.143", "H -1.695 -0.576 2.319", "H 4.333 -1.645 1.574", "H -0.339 2.215 3.002", "H 0.088 -1.686 -0.325", "H -2.980 1.759 0.775", "H -2.563 1.463 -2.130", "H -1.626 0.402 -2.798", "H 0.364 1.437 -0.604", "H -2.666 -2.340 -1.052"], "intermediate 1": ["O 2.229 0.786 1.207", "Ga 0.459 1.277 1.109", "O -0.566 -0.097 1.983", "O -0.173 2.841 1.810", "O -0.003 1.064 -0.718", "Ga -0.194 -0.490 -1.768", "O -3.048 0.278 1.340", "Cl -2.261 -1.249 -1.583", "Cl 0.312 0.004 -3.845", "O 1.837 -3.904 -0.154", "P 1.391 -2.436 0.150", "O 0.280 -2.426 1.152", "O 2.693 -1.717 0.677", "O 1.026 -1.762 -1.198", "O -1.703 2.860 -1.519", "O -2.732 2.972 0.998", "O 3.458 -4.258 -2.148", "H 2.639 1.044 2.047", "H -0.276 -1.027 1.703", "H -3.092 -0.098 0.444", "H 0.359 3.609 1.547", "H -3.056 1.259 1.207", "H 2.477 -4.027 -0.934", "H 3.021 -4.054 -2.991", "H -2.231 2.986 -0.693", "H 4.209 -3.643 -2.104", "H -1.560 -0.007 1.775", "H -0.641 1.786 -1.044", "H -3.275 3.656 1.416", "H -1.820 3.047 1.390", "H 2.553 -0.731 0.901", "H -2.312 2.458 -2.158"], "saddle 2": ["O 1.751 3.279 -2.462", "Ga 0.607 2.082 -1.692", "O 0.902 2.042 0.230", "O -1.175 2.600 -1.806", "O 0.755 0.293 -2.153", "Ga -0.273 -1.859 -1.270", "O 1.469 -1.535 -0.499", "Cl -0.332 -2.396 -3.395", "Cl -0.681 -3.793 -0.170", "O -0.932 0.503 1.325", "P -2.090 0.150 0.428", "O -2.765 1.410 -0.206", "O -3.280 -0.505 1.208", "O -1.679 -0.783 -0.735", "O 3.080 0.998 1.246", "O 1.213 -0.957 1.984", "O -2.582 -2.761 2.281", "H 2.645 2.915 -2.551", "H 1.793 1.687 0.546", "H -1.289 3.562 -1.769", "H -2.147 1.929 -0.858", "H 1.714 -0.682 -0.931", "H 1.429 -1.376 0.513", "H 0.205 1.490 0.701", "H 3.687 0.608 0.598", "H -3.036 -1.379 1.668", "H 0.977 0.168 -3.088", "H 2.616 0.234 1.651", "H 0.344 -0.487 1.883", "H 1.081 -1.677 2.619", "H -2.049 -2.631 3.082", "H -1.961 -3.131 1.623"], "the products' complex": ["O 3.030 2.460 -0.515", "Ga 1.555 1.384 -0.406", "O 1.137 1.882 1.508", "O -0.271 1.831 -0.862", "O 1.614 -0.506 -0.070", "Ga -1.746 -2.316 -0.280", "O -0.273 -1.795 -1.298", "Cl -3.622 -1.808 -1.334", "Cl -1.639 -4.477 0.178", "O -0.567 0.369 2.694", "P -1.775 0.027 1.844", "O -2.052 0.980 0.705", "O -3.010 0.054 2.876", "O -1.678 -1.450 1.358", "O -0.586 0.248 -3.009", "O 1.543 -1.279 2.415", "O 1.909 0.918 -2.402", "H 3.179 2.972 0.293", "H 1.916 1.953 2.083", "H -0.548 1.425 -1.723", "H -0.982 1.506 -0.177", "H 0.118 -2.540 -1.782", "H 1.307 -2.217 2.479", "H 0.456 1.305 2.001", "H -0.605 -0.593 -2.481", "H -3.870 -0.145 2.468", "H 0.887 -1.033 -0.548", "H -1.159 0.133 -3.780", "H 0.720 -0.780 2.654", "H 1.617 -0.812 0.898", "H 2.306 1.654 -2.896", "H 1.088 0.650 -2.893"]}, "notes_on_the_results": {"doubts": ["For intermediate 1: a further imaginary mode of 126i cm⁻¹ remained, though it was pushed along that mode and relaxed again."]}, "run_times": ["search by a learned potential (OrbMol-v2) plus a model of solvation (32 atoms): 782 s on 32 vCPUs (Intel Xeon).", "convergence of saddles, with the descents to their ends, by B3LYP-D4 in C-PCM water, in PySCF, 8 runs (32 atoms): 694 to 2,886 s each on 16 vCPUs (AMD EPYC, Intel Xeon).", "relaxation of the lowest candidates by B3LYP-D4 in C-PCM water, in PySCF, 7 runs (32 atoms): 427 to 3,030 s each on 16 vCPUs (AMD EPYC, Intel Xeon).", "search by a learned potential (OrbMol-v2) plus a model of solvation, 8 runs (13 to 32 atoms): 64 to 1,888 s each on 16 vCPUs (AMD EPYC, Intel Xeon).", "vibrations by B3LYP-D4 in C-PCM water, in PySCF, 14 runs (32 atoms): 925 to 1,839 s each on 32 vCPUs (AMD EPYC, Intel Xeon).", "def2-TZVPD single points in PySCF, in four functionals in SMD water, and in ωB97M-V also in C-PCM and a vacuum, 9 runs (32 atoms): 852 to 1,454 s each on 16 vCPUs (AMD EPYC, Intel Xeon).", "relaxation of the lowest candidates by B3LYP-D4 in C-PCM water, in PySCF, 2 runs (13 to 15 atoms): 165 to 342 s each on 8 vCPUs (AMD EPYC).", "vibrations by B3LYP-D4 in C-PCM water, in PySCF, 4 runs (13 to 17 atoms): 212 to 307 s each on 16 vCPUs (AMD EPYC, Intel Xeon).", "relaxation of the lowest candidates by B3LYP-D4 in C-PCM water, in PySCF, 4 runs (8 to 17 atoms): 66 to 276 s each on 4 vCPUs (AMD EPYC, Intel Xeon).", "def2-TZVPD single points in PySCF, in four functionals in SMD water, and in ωB97M-V also in C-PCM and a vacuum, 6 runs (8 to 17 atoms): 104 to 477 s each on 4 vCPUs (AMD EPYC, Intel Xeon).", "search by a learned potential (OrbMol-v2) plus a model of solvation, 2 runs (8 to 10 atoms): 161 to 220 s each on 4 vCPUs (AMD EPYC).", "vibrations by B3LYP-D4 in C-PCM water, in PySCF, 2 runs (8 to 10 atoms): 79 to 166 s each on 4 vCPUs (AMD EPYC)."]}